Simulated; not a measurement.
{"formula": "CrN", "space_group": "I4/m", "property": "orbital make-up of the electronic states", "method": {"name": "r²SCAN, with Löwdin's projections of the states", "program": "our DFT code", "known_error": "In our tests on 61 crystals, our DFT code and VASP agreed within 0.05 eV on a centre and 1 point on a share nine times in ten, but another choice of orbitals often changes a share by 10 to 60% of itself, and typically moves a centre by 0.1 eV, or by 0.3 for an early metal's d and 0.7 for a metal's p."}, "notes": ["Our DFT code projects the states on free atoms' orbitals, made orthogonal by Löwdin's method, and our own script averages over energy, so counts and shares are approximate.", "A shell's centre is the mean energy of the middle 80% of its filled states, over all its element's atoms, and its marks are the means around their 10% and 90% points. Its count includes its share of the bonds, so a formally empty shell has one too.", "What a shell has below the lowest energy that is counted, as in the 2s bands of N, O and F, is left out, so its count can be short.", "Energies are from the Fermi level, and states are counted down to −12 eV. A shell may have gaps between its marks, so its centre is a mean and needn't be a level. Weight in a distant band can pull a mark far out, and the centre too.", "Densities of states are of both spins, and are converged to about 5%, except beside narrow peaks and in dips. Those at the Fermi level are averaged over about 0.1 eV, so beside a steep edge they take in its tail.", "The rest of the states lies in shells that aren't named, such as most elements' outer s, or in no orbital, as between the atoms. Most metals' empty p shells aren't projected on, so their neighbours' counts and shares take in part of that weight.", "The remaining notes are on the crystal's structure and ground state.", "r²SCAN can give a metal moments that are too large, or that the real one lacks, and can choose the wrong order."], "values": {"filled_shells": {"Cr 3d": {"electrons_per_atom": 4.6, "centre_eV": -3.11, "lower_mark_eV": -6.4, "upper_mark_eV": -0.6}, "N 2p": {"electrons_per_atom": 4.0, "centre_eV": -5.49, "lower_mark_eV": -6.8, "upper_mark_eV": -3.4}}, "states_at_the_fermi_level_per_eV_per_atom": 0.48, "mean_states_per_eV_per_atom_in_ranges_from_the_fermi_level": {"−1.5 to 0 eV": 0.57, "−0.3 to 0 eV": 0.5, "0 to 0.3 eV": 0.43, "0 to 1.5 eV": 0.64}, "shares_at_the_fermi_level_percent": {"Cr 3d": 82, "N 2p": 11, "the rest": 7}, "states_at_the_fermi_level_per_eV_per_atom_of_its_element": {"Cr 3d": 0.78, "N 2p": 0.11}}, "structure": {"cell": {"a": 7.721, "c": 3.2}, "sites": [["Cr", "8h", 0.1344, 0.3153, 0], ["N", "8h", 0.1023, 0.7364, 0]], "relaxed_in": "r²SCAN", "starting_structure": "a calculated one from the Alexandria database"}, "ground_state": {"method": "r²SCAN", "program": "our DFT code", "energy_above_hull_meV_per_atom": 384, "magnetic_order": "antiferromagnetic"}, "notes_on_the_results": {"notes": ["Within 1.5 eV of the Fermi level the density of states, per eV and atom and averaged over about 0.1 eV, is highest (1.00) at the upper end of that range. Within 1.5 eV of the Fermi level it is lowest (0.31) at −0.35 eV.", "The remaining notes are on the crystal's structure and ground state.", "The crystal lies 384 meV per atom above another structure of this formula, a measured one (COD 9016422) in space group Fm-3m."]}, "run_times": {"this_property": ["Our DFT code, r²SCAN single point with density of states (16 atoms, 275 k-points, 1,701-point k-mesh for the density of states, spin-polarised): 34 s on 16 vCPUs (AMD EPYC)."]}}